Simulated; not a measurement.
{"formula": "In2Sn2Se5", "space_group": "C2/m", "property": "Bader charges", "method": {"name": "r²SCAN+rVV10, with Bader's analysis of the density", "program": "our DFT code", "known_error": "In our tests on over 100 crystals, our DFT code's and VASP's mean charges of an element differed by 0.01 e in the median, and by about 0.3 e at most, in perchlorates, where our DFT code's match a calculation with all the electrons."}, "notes": ["Sites are numbered by element in the order of the structure's list, and are given only where an element's atoms differ by 0.05 e or more.", "A Bader charge is not an oxidation state: in a salt it's usually smaller, and in an alloy it also counts how the atoms share the space.", "Our own script averages the atoms' charges, and gives any maximum of the density on a bond between two like atoms of a non-metal or metalloid to those atoms.", "The values leave out spin–orbit coupling."], "caution": "The crystal's structure or ground state is in some doubt; see the notes after the results.", "structure": {"cell": {"a": 18.473, "b": 4.16, "c": 6.776, "beta": 95.72}, "sites": [["In", "4i", 0.1352, 0, 0.8909], ["Sn", "4i", 0.4403, 0, 0.6651], ["Se", "2a", 0, 0, 0], ["Se", "4i", 0.1454, 0, 0.5214], ["Se", "4i", 0.3218, 0, 0.8949]], "relaxed_in": "r²SCAN+rVV10", "starting_structure": "a calculated one from the Alexandria database"}, "values": {"mean_charges_e": {"In": 1.14, "Sn": 0.87, "Se": -0.8}, "charges_of_unlike_sites_e": {"Se1": -0.98, "Se2": -0.77, "Se3": -0.75}, "mean_basin_volumes_Å3": {"In": 20.0, "Sn": 25.6, "Se": 33.5}}, "ground_state": {"method": "r²SCAN+rVV10", "program": "our DFT code", "energy_above_hull_meV_per_atom": 63, "magnetic_order": "none"}, "notes_on_the_results": {"notes": ["The remaining notes are on the crystal's structure and ground state.", "In r²SCAN+rVV10, a gap as narrow as this crystal's is often half the real one, or less."]}, "run_times": {"this_property": ["Our DFT code, r²SCAN+rVV10 single point with Bader charges (9 atoms, 360 k-points): 18 s on 16 vCPUs (AMD EPYC)."]}}